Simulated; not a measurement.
{"pair": "Mg–Rh", "atomic_numbers": [12, 45], "series": ["Short-range repulsion between Mg and another atom", "Short-range repulsion between Rh and another atom"], "about": "The energy of two neutral atoms as they're pushed together, over that of the separate atoms in the same method. It sets how an ion scatters and slows in plasma etching, sputtering and implantation. Each value is that of the lowest electronic state found with the nuclei at rest. A real collision can be too fast to stay in that state, and can eject electrons, and in a solid the neighbours change the last few eV.", "method": "All-electron calculations in PySCF, spin-unrestricted, with scalar relativity (spin-free X2C), Gaussian nuclei, density fitting and no spin–orbit coupling. The basis is Dyall's uncontracted all-electron triple-zeta one, to which we added even-tempered diffuse functions, and d and f functions in its gaps. It has no counterpoise correction. Of the functionals, r²SCAN is the main one, and only ωB97M-V has a term for dispersion.", "search": "At each distance r²SCAN searched the spins and the numbers of filled σ, π, δ and φ orbitals, in the like double-zeta basis, with real orbitals and the symmetry C2v. It moved one electron at a time, tried the neighbouring distances' configurations and orbitals, and tried opposite spins on the two atoms. The other methods ranked up to twelve of its configurations within 2 eV of its lowest, in that basis. Its own lowest few and each of theirs were then run in the triple-zeta basis, where each method gives its lowest. They all start from r²SCAN's orbitals, so they can miss a state that it puts higher or lacks, as where Hartree–Fock would part the two spins further, or slide into another of the same symmetry. No solution's stability was tested, so one may be a saddle point, and too high. For each free atom, up to eight within 2 eV were run in every method. A d-block atom was also run from every high-spin filling of its s and d orbitals, and of their hybrids. Under about 100 eV, Hartree–Fock then made a like search of its own for the pair, and gives the lower of its two results. MP2 and CCSD(T) weren't run on that search's states.", "correlated_methods": "CCSD(T) is unrestricted MP2 in the triple-zeta basis, plus the difference between CCSD(T) and MP2 in the double-zeta one, without its highest empty orbitals. For the pair it's the lowest over the configurations that are lowest in r²SCAN, ωB97M-V or MP2. A run with an amplitude over 0.6 has broken down, and isn't counted, for the pair or for an atom. CCSD(T) also needs the same Hartree–Fock determinant in both bases. So under 100 eV it isn't given where a jump in the difference between their MP2 correlation energies suggests otherwise, as at about 0.2% of points. MP2 and CCSD(T) correlate the outer 27 of the 57 electrons, and are given only at distances where a gap still lies between those and the rest. In MP2 tests of four heavy pairs that freeze shallow shells, that raised the repulsion by up to 4% at 20 to 110 eV, and by up to 16% at a few eV.", "formulas": "ZBL, Kr–C and Molière aren't calculations of this pair. They're the general screened Coulomb formulas that simulators of sputtering and implantation use, with the last two on Firsov's screening length, as in SDTrimSP's manual (Mutzke et al., report IPP 2019-02).", "numerical_checks": "A sample of 89 pairs was searched again, about twice as widely. Atoms with open d shells are the hardest to search, and there is one such atom in 39 of those pairs, and two in 14. Of the sample's 1845 distances, the second search was over 0.05 eV lower at 5 (at worst by 0.08 eV, for Mg–La at 2.2 Å, or 4% of its energy of 2.11 eV), and the first at 4 (at worst by 0.12 eV, for Br–Zr at 2 Å, or 7.1% of its energy of -1.67 eV). At 24 test geometries of 12 pairs, a much finer grid, exact integrals on the same density, and dropping fewer nearly dependent functions each moved r²SCAN's repulsion by at most 0.004 eV, and at most 0.7%.", "lab_check": "This sort of pair hasn't been checked against measurements, which we have only for pairs of noble gases. Pairs of noble gases missed our check against 26 curves of 14 pairs, which were fitted to the scattering of fast beams between 1954 and 1974, and mostly come from one review (Leonas, Sov. Phys. Usp. 15, 266 (1973)). At the middles of those curves, from 0.4 to 78 eV, r²SCAN's closest approach is off by a mean 5.4% (the mark was 5%, the signed mean is +3.7% and the worst 13%), CCSD(T)'s by 5.4% and the ZBL formula's by 9.7%. In its changes between pairs, of a mean 0.61 Å, r²SCAN is off by 21% (the mark was a third), with the right sign in 219 of the 222 over 0.1 Å.", "free_atoms_in_r²SCAN": {"Mg": {"spin": 0, "highest_filled_level_eV": -4.82}, "Rh": {"spin": 3, "highest_filled_level_eV": -4.94, "spin_in_other_methods": {"LDA": 1, "MP2": 1}}}, "energies_eV": [{"distance_Å": 0.2, "r²SCAN": 9898.9, "LDA": 9882.2, "PBE0": 9896.1, "ωB97M-V": 9900.3, "Hartree–Fock": 9909.3, "MP2": 9905.3, "CCSD(T)": 9906.4, "ZBL": 9807.7, "Kr–C": 9673.2, "Molière": 9389.0}, {"distance_Å": 0.25, "r²SCAN": 6071.9, "LDA": 6058.7, "PBE0": 6069.8, "ωB97M-V": 6073.1, "Hartree–Fock": 6078.8, "MP2": 6075.4, "CCSD(T)": 6076.4, "ZBL": 6066.1, "Kr–C": 6034.7, "Molière": 5980.6}, {"distance_Å": 0.3, "r²SCAN": 3969.1, "LDA": 3957.7, "PBE0": 3967.6, "ωB97M-V": 3970.4, "Hartree–Fock": 3975.3, "MP2": 3971.7, "CCSD(T)": 3972.6, "ZBL": 3969.9, "Kr–C": 3983.7, "Molière": 4068.0}, {"distance_Å": 0.35, "r²SCAN": 2746.2, "LDA": 2735.9, "PBE0": 2745.1, "ωB97M-V": 2747.5, "Hartree–Fock": 2752.8, "MP2": 2748.6, "CCSD(T)": 2749.6, "ZBL": 2709.1, "Kr–C": 2737.1, "Molière": 2896.8}, {"distance_Å": 0.4, "r²SCAN": 1976.3, "LDA": 1966.8, "PBE0": 1975.4, "ωB97M-V": 1977.3, "Hartree–Fock": 1984.2, "MP2": 1978.3, "CCSD(T)": 1979.3, "ZBL": 1910.2, "Kr–C": 1938.5, "Molière": 2131.3}, {"distance_Å": 0.45, "r²SCAN": 1430.1, "LDA": 1422.4, "PBE0": 1429.2, "ωB97M-V": 1430.8, "Hartree–Fock": 1435.6, "MP2": 1431.0, "CCSD(T)": 1431.7, "ZBL": 1382.9, "Kr–C": 1406.4, "Molière": 1605.9}, {"distance_Å": 0.5, "r²SCAN": 1041.8, "LDA": 1035.4, "PBE0": 1041.1, "ωB97M-V": 1042.4, "Hartree–Fock": 1045.8, "MP2": 1041.8, "CCSD(T)": 1042.4, "ZBL": 1023.1, "Kr–C": 1041.1, "Molière": 1231.7}, {"distance_Å": 0.6, "r²SCAN": 587.8, "LDA": 582.8, "PBE0": 587.4, "ωB97M-V": 588.3, "Hartree–Fock": 590.2, "MP2": 588.1, "CCSD(T)": 588.1, "ZBL": 589.5, "Kr–C": 598.7, "Molière": 752.2}, {"distance_Å": 0.7, "r²SCAN": 354.8, "LDA": 350.9, "PBE0": 354.5, "ωB97M-V": 355.2, "Hartree–Fock": 357.5, "MP2": 355.1, "CCSD(T)": 355.2, "ZBL": 357.7, "Kr–C": 362.2, "Molière": 475.4}, {"distance_Å": 0.8, "r²SCAN": 222.4, "LDA": 218.7, "PBE0": 222.1, "ωB97M-V": 222.6, "Hartree–Fock": 225.8, "MP2": 222.3, "CCSD(T)": 222.8, "ZBL": 225.6, "Kr–C": 227.8, "Molière": 307.4}, {"distance_Å": 0.9, "r²SCAN": 141.6, "LDA": 138.3, "PBE0": 141.4, "ωB97M-V": 141.9, "Hartree–Fock": 145.0, "MP2": 141.4, "CCSD(T)": 142.0, "ZBL": 146.6, "Kr–C": 147.6, "Molière": 202.2}, {"distance_Å": 1.0, "r²SCAN": 89.72, "LDA": 86.92, "PBE0": 89.67, "ωB97M-V": 90.22, "Hartree–Fock": 93.15, "MP2": 89.36, "CCSD(T)": 90.06, "ZBL": 97.6, "Kr–C": 97.84, "Molière": 134.7}, {"distance_Å": 1.1, "r²SCAN": 56.56, "LDA": 54.19, "PBE0": 56.65, "ωB97M-V": 57.06, "Hartree–Fock": 59.82, "MP2": 56.12, "CCSD(T)": 56.88, "ZBL": 66.3, "Kr–C": 66.02, "Molière": 90.64}, {"distance_Å": 1.2, "r²SCAN": 35.51, "LDA": 33.44, "PBE0": 35.74, "ωB97M-V": 36.03, "Hartree–Fock": 38.82, "MP2": 35.13, "CCSD(T)": 35.85, "ZBL": 45.84, "Kr–C": 45.18, "Molière": 61.51}, {"distance_Å": 1.3, "r²SCAN": 22.28, "LDA": 20.47, "PBE0": 22.57, "ωB97M-V": 22.75, "Hartree–Fock": 25.44, "MP2": 22.05, "CCSD(T)": 22.57, "ZBL": 32.21, "Kr–C": 31.26, "Molière": 42.03}, {"distance_Å": 1.4, "r²SCAN": 14.01, "LDA": 12.44, "PBE0": 14.32, "ωB97M-V": 14.41, "Hartree–Fock": 16.95, "MP2": 13.81, "CCSD(T)": 14.27, "ZBL": 22.96, "Kr–C": 21.82, "Molière": 28.9}, {"distance_Å": 1.5, "r²SCAN": 8.826, "LDA": 7.427, "PBE0": 9.11, "ωB97M-V": 9.12, "Hartree–Fock": 11.56, "MP2": 8.562, "CCSD(T)": 9.032, "ZBL": 16.59, "Kr–C": 15.34, "Molière": 19.97}, {"distance_Å": 1.6, "r²SCAN": 5.208, "LDA": 3.956, "PBE0": 5.457, "ωB97M-V": 5.387, "Hartree–Fock": 7.808, "MP2": 4.892, "CCSD(T)": 5.371, "ZBL": 12.13, "Kr–C": 10.85, "Molière": 13.86}, {"distance_Å": 1.8, "r²SCAN": 1.012, "LDA": -0.089, "PBE0": 1.241, "ωB97M-V": 1.122, "Hartree–Fock": 3.51, "MP2": 0.689, "CCSD(T)": 1.162, "ZBL": 6.71, "Kr–C": 5.501, "Molière": 6.753}, {"distance_Å": 2.0, "r²SCAN": -0.725, "LDA": -1.732, "PBE0": -0.521, "ωB97M-V": -0.665, "Hartree–Fock": 1.682, "MP2": -1.001, "CCSD(T)": -0.584, "ZBL": 3.857, "Kr–C": 2.831, "Molière": 3.331}, {"distance_Å": 2.2, "r²SCAN": -1.33, "LDA": -2.253, "PBE0": -1.141, "ωB97M-V": -1.303, "Hartree–Fock": 0.812, "MP2": -1.536, "CCSD(T)": -1.172, "ZBL": 2.289, "Kr–C": 1.473, "Molière": 1.66}], "closest_approach": {"about": "The turning point of a head-on collision with that energy in the centre-of-mass frame, by interpolating each method's energies.", "values": [{"energy_eV": 1, "distance_Å": {"r²SCAN": 1.801, "LDA": 1.726, "PBE0": 1.819, "ωB97M-V": 1.809, "Hartree–Fock": 2.143, "MP2": 1.777, "CCSD(T)": 1.813, "ZBL": 2.539, "Kr–C": 2.32, "Molière": 2.347}, "formulas'_errors_in_%_of_r²SCAN's_distance": {"ZBL": 41.0, "Kr–C": 28.8, "Molière": 30.3}, "of_the_methods_but_Hartree–Fock": {"spread_in_%_of_r²SCAN's_distance": 5.1, "against_ZBL": "all stop the atoms closer together"}}, {"energy_eV": 3, "distance_Å": {"r²SCAN": 1.684, "LDA": 1.635, "PBE0": 1.695, "ωB97M-V": 1.691, "Hartree–Fock": 1.842, "MP2": 1.67, "CCSD(T)": 1.691, "ZBL": 2.095, "Kr–C": 1.982, "Molière": 2.03}, "formulas'_errors_in_%_of_r²SCAN's_distance": {"ZBL": 24.4, "Kr–C": 17.7, "Molière": 20.5}, "of_the_methods_but_Hartree–Fock": {"spread_in_%_of_r²SCAN's_distance": 3.6, "against_ZBL": "all stop the atoms closer together"}}, {"energy_eV": 10, "distance_Å": {"r²SCAN": 1.474, "LDA": 1.443, "PBE0": 1.48, "ωB97M-V": 1.481, "Hartree–Fock": 1.537, "MP2": 1.469, "CCSD(T)": 1.478, "ZBL": 1.664, "Kr–C": 1.624, "Molière": 1.69}, "formulas'_errors_in_%_of_r²SCAN's_distance": {"ZBL": 12.9, "Kr–C": 10.2, "Molière": 14.7}, "of_the_methods_but_Hartree–Fock": {"spread_in_%_of_r²SCAN's_distance": 2.5, "against_ZBL": "all stop the atoms closer together"}}, {"energy_eV": 30, "distance_Å": {"r²SCAN": 1.236, "LDA": 1.222, "PBE0": 1.238, "ωB97M-V": 1.24, "Hartree–Fock": 1.261, "MP2": 1.234, "CCSD(T)": 1.238, "ZBL": 1.321, "Kr–C": 1.311, "Molière": 1.39}, "formulas'_errors_in_%_of_r²SCAN's_distance": {"ZBL": 6.8, "Kr–C": 6.1, "Molière": 12.4}, "of_the_methods_but_Hartree–Fock": {"spread_in_%_of_r²SCAN's_distance": 1.4, "against_ZBL": "all stop the atoms closer together"}}, {"energy_eV": 100, "distance_Å": {"r²SCAN": 0.976, "LDA": 0.97, "PBE0": 0.976, "ωB97M-V": 0.977, "Hartree–Fock": 0.984, "MP2": 0.976, "CCSD(T)": 0.977, "ZBL": 0.994, "Kr–C": 0.995, "Molière": 1.075}, "formulas'_errors_in_%_of_r²SCAN's_distance": {"ZBL": 1.8, "Kr–C": 1.9, "Molière": 10.1}, "of_the_methods_but_Hartree–Fock": {"spread_in_%_of_r²SCAN's_distance": 0.8, "against_ZBL": "all stop the atoms closer together"}}, {"energy_eV": 300, "distance_Å": {"r²SCAN": 0.735, "LDA": 0.733, "PBE0": 0.735, "ωB97M-V": 0.735, "Hartree–Fock": 0.737, "MP2": 0.735, "CCSD(T)": 0.736, "ZBL": 0.737, "Kr–C": 0.74, "Molière": 0.806}, "formulas'_errors_in_%_of_r²SCAN's_distance": {"ZBL": 0.3, "Kr–C": 0.6, "Molière": 9.6}, "of_the_methods_but_Hartree–Fock": {"spread_in_%_of_r²SCAN's_distance": 0.4, "against_ZBL": "all stop the atoms closer together"}}, {"energy_eV": 1000, "distance_Å": {"r²SCAN": 0.507, "LDA": 0.506, "PBE0": 0.507, "ωB97M-V": 0.507, "Hartree–Fock": 0.507, "MP2": 0.507, "CCSD(T)": 0.507, "ZBL": 0.504, "Kr–C": 0.507, "Molière": 0.541}, "formulas'_errors_in_%_of_r²SCAN's_distance": {"ZBL": -0.5, "Kr–C": 0.0, "Molière": 6.8}, "of_the_methods_but_Hartree–Fock": {"spread_in_%_of_r²SCAN's_distance": 0.2, "against_ZBL": "all stop the atoms farther apart"}}, {"energy_eV": 3000, "distance_Å": {"r²SCAN": 0.3374, "LDA": 0.3369, "PBE0": 0.3374, "ωB97M-V": 0.3375, "Hartree–Fock": 0.3377, "MP2": 0.3375, "CCSD(T)": 0.3376, "ZBL": 0.3362, "Kr–C": 0.3374, "Molière": 0.3446}, "formulas'_errors_in_%_of_r²SCAN's_distance": {"ZBL": -0.4, "Kr–C": 0.0, "Molière": 2.1}, "of_the_methods_but_Hartree–Fock": {"spread_in_%_of_r²SCAN's_distance": 0.2, "against_ZBL": "all stop the atoms farther apart"}}]}, "momentum_transfer_cross_section": {"about": "The classical scattering integral of 1 − cos θ over the impact area, at that energy in the centre-of-mass frame, by our own quadrature. A calculated curve counts only where it's positive, so the pair's attraction is left out. The nuclear stopping is the energy that the moving atom loses to one at rest, integrated over the impact area, and so is that area times half its loss in a head-on collision. It's for the elements' mean masses, and leaves out electronic stopping.", "values": [{"energy_eV": 100, "area_Å²": {"r²SCAN": 3.5, "LDA": 3.45, "PBE0": 3.5, "ωB97M-V": 3.51, "MP2": 3.49, "CCSD(T)": 3.51, "ZBL": 3.7, "Kr–C": 3.71, "Molière": 4.27}, "formulas'_errors_in_%_of_r²SCAN's_area": {"ZBL": 5.8, "Kr–C": 5.9, "Molière": 22.1}, "nuclear_stopping": {"Mg on Rh": {"energy_in_the_laboratory_eV": 124, "eV_Å²": {"r²SCAN": 134.0, "ZBL": 142.0}}, "Rh on Mg": {"energy_in_the_laboratory_eV": 523, "eV_Å²": {"r²SCAN": 566.0, "ZBL": 599.0}}}}, {"energy_eV": 300, "area_Å²": {"r²SCAN": 2.1, "LDA": 2.08, "PBE0": 2.1, "ωB97M-V": 2.1, "MP2": 2.1, "CCSD(T)": 2.1, "ZBL": 2.11, "Kr–C": 2.12, "Molière": 2.51}, "formulas'_errors_in_%_of_r²SCAN's_area": {"ZBL": 0.5, "Kr–C": 1.2, "Molière": 19.8}, "nuclear_stopping": {"Mg on Rh": {"energy_in_the_laboratory_eV": 371, "eV_Å²": {"r²SCAN": 241.0, "ZBL": 242.0}}, "Rh on Mg": {"energy_in_the_laboratory_eV": 1570, "eV_Å²": {"r²SCAN": 1020.0, "ZBL": 1020.0}}}}, {"energy_eV": 1000, "area_Å²": {"r²SCAN": 1.04, "LDA": 1.03, "PBE0": 1.04, "ωB97M-V": 1.04, "MP2": 1.04, "CCSD(T)": 1.04, "ZBL": 1.03, "Kr–C": 1.04, "Molière": 1.22}, "formulas'_errors_in_%_of_r²SCAN's_area": {"ZBL": -0.6, "Kr–C": 0.5, "Molière": 17.6}, "nuclear_stopping": {"Mg on Rh": {"energy_in_the_laboratory_eV": 1236, "eV_Å²": {"r²SCAN": 397.0, "ZBL": 394.0}}, "Rh on Mg": {"energy_in_the_laboratory_eV": 5234, "eV_Å²": {"r²SCAN": 1680.0, "ZBL": 1670.0}}}}, {"energy_eV": 3000, "area_Å²": {"r²SCAN": 0.495, "LDA": 0.493, "PBE0": 0.494, "ωB97M-V": 0.495, "MP2": 0.495, "CCSD(T)": 0.495, "ZBL": 0.485, "Kr–C": 0.49, "Molière": 0.536}, "formulas'_errors_in_%_of_r²SCAN's_area": {"ZBL": -2.0, "Kr–C": -1.0, "Molière": 8.4}, "nuclear_stopping": {"Mg on Rh": {"energy_in_the_laboratory_eV": 3709, "eV_Å²": {"r²SCAN": 567.0, "ZBL": 555.0}}, "Rh on Mg": {"energy_in_the_laboratory_eV": 15702, "eV_Å²": {"r²SCAN": 2400.0, "ZBL": 2350.0}}}}]}, "electronic_states": {"about": "In r²SCAN. The screening is the energy as a share of the bare nuclei's repulsion. The spin is the excess of electrons with one spin over those with the other, or 2S. Where S² is well over S(S + 1), the determinant mixes several spin states, and its spin needn't be the true ground state's. Other methods' spins are given where their lowest configuration's differs. A dipole is positive if the second atom's end is. The next configuration's energy is over the lowest's, and is given only where one that was run lies within 1 eV. It has to differ in its numbers of σ, π, δ or φ electrons, or of doubly filled orbitals.", "values": [{"distance_Å": 0.2, "screening": 0.255, "electrons": "23 σ, 26 π, 8 δ", "spin": 3, "S²": 3.75, "highest_filled_level_eV": -4.93, "dipole_D": -0.27, "next_configuration_eV": 0.77, "starts_tried": 10}, {"distance_Å": 0.25, "screening": 0.195, "electrons": "23 σ, 26 π, 8 δ", "spin": 3, "S²": 3.75, "highest_filled_level_eV": -4.83, "dipole_D": -0.9, "next_configuration_eV": 0.75, "starts_tried": 11}, {"distance_Å": 0.3, "screening": 0.153, "electrons": "23 σ, 26 π, 8 δ", "spin": 3, "S²": 3.75, "highest_filled_level_eV": -4.75, "dipole_D": -1.44, "next_configuration_eV": 0.67, "starts_tried": 11}, {"distance_Å": 0.35, "screening": 0.124, "electrons": "23 σ, 26 π, 8 δ", "spin": 3, "S²": 3.75, "highest_filled_level_eV": -4.63, "dipole_D": -1.96, "next_configuration_eV": 0.54, "starts_tried": 12}, {"distance_Å": 0.4, "screening": 0.102, "electrons": "25 σ, 24 π, 8 δ", "spin": 1, "S²": 0.75, "highest_filled_level_eV": -3.88, "dipole_D": -0.71, "next_configuration_eV": 0.31, "starts_tried": 9}, {"distance_Å": 0.45, "screening": 0.0828, "electrons": "25 σ, 24 π, 8 δ", "spin": 1, "S²": 0.76, "highest_filled_level_eV": -4.31, "dipole_D": 1.42, "starts_tried": 8}, {"distance_Å": 0.5, "screening": 0.067, "electrons": "25 σ, 24 π, 8 δ", "spin": 1, "S²": 0.76, "highest_filled_level_eV": -4.67, "dipole_D": 2.09, "next_configuration_eV": 0.92, "starts_tried": 7}, {"distance_Å": 0.6, "screening": 0.0454, "electrons": "24 σ, 25 π, 8 δ", "spin": 1, "S²": 1.26, "highest_filled_level_eV": -5.02, "dipole_D": 2.34, "spin_in_other_methods": {"PBE0": 3, "ωB97M-V": 3, "Hartree–Fock": 5, "MP2": 3}, "next_configuration_eV": 0.03, "starts_tried": 19}, {"distance_Å": 0.7, "screening": 0.0319, "electrons": "24 σ, 25 π, 8 δ", "spin": 3, "S²": 3.78, "highest_filled_level_eV": -5.41, "dipole_D": 1.06, "spin_in_other_methods": {"LDA": 1}, "starts_tried": 21}, {"distance_Å": 0.8, "screening": 0.0229, "electrons": "24 σ, 25 π, 8 δ", "spin": 1, "S²": 0.76, "highest_filled_level_eV": -4.02, "dipole_D": 0.02, "next_configuration_eV": 0.68, "starts_tried": 14}, {"distance_Å": 0.9, "screening": 0.0164, "electrons": "25 σ, 24 π, 8 δ", "spin": 1, "S²": 0.77, "highest_filled_level_eV": -3.49, "dipole_D": 0.91, "next_configuration_eV": 0.08, "starts_tried": 9}, {"distance_Å": 1.0, "screening": 0.0115, "electrons": "25 σ, 24 π, 8 δ", "spin": 1, "S²": 0.76, "highest_filled_level_eV": -3.31, "dipole_D": 2.15, "next_configuration_eV": 0.58, "starts_tried": 6}, {"distance_Å": 1.1, "screening": 0.008, "electrons": "25 σ, 24 π, 8 δ", "spin": 1, "S²": 0.75, "highest_filled_level_eV": -3.22, "dipole_D": 3.1, "starts_tried": 6}, {"distance_Å": 1.2, "screening": 0.00548, "electrons": "25 σ, 24 π, 8 δ", "spin": 1, "S²": 0.76, "highest_filled_level_eV": -3.6, "dipole_D": 1.88, "starts_tried": 12}, {"distance_Å": 1.3, "screening": 0.00372, "electrons": "25 σ, 24 π, 8 δ", "spin": 1, "S²": 0.78, "highest_filled_level_eV": -4.21, "dipole_D": 0.4, "starts_tried": 14}, {"distance_Å": 1.4, "screening": 0.00252, "electrons": "25 σ, 24 π, 8 δ", "spin": 1, "S²": 0.78, "highest_filled_level_eV": -4.54, "dipole_D": -0.3, "starts_tried": 14}, {"distance_Å": 1.5, "screening": 0.0017, "electrons": "25 σ, 24 π, 8 δ", "spin": 1, "S²": 0.77, "highest_filled_level_eV": -4.36, "dipole_D": -0.51, "next_configuration_eV": 0.26, "starts_tried": 17}, {"distance_Å": 1.6, "screening": 0.00107, "electrons": "26 σ, 24 π, 7 δ", "spin": 1, "S²": 0.76, "highest_filled_level_eV": -4.53, "dipole_D": -0.46, "next_configuration_eV": 0.26, "starts_tried": 13}, {"distance_Å": 1.8, "screening": 0.000234, "electrons": "26 σ, 24 π, 7 δ", "spin": 1, "S²": 0.77, "highest_filled_level_eV": -4.34, "dipole_D": -0.88, "next_configuration_eV": 0.61, "starts_tried": 14}, {"distance_Å": 2.0, "screening": -0.000186, "electrons": "26 σ, 24 π, 7 δ", "spin": 1, "S²": 0.82, "highest_filled_level_eV": -4.04, "dipole_D": -0.99, "next_configuration_eV": 0.6, "starts_tried": 14}, {"distance_Å": 2.2, "screening": -0.000376, "electrons": "26 σ, 24 π, 7 δ", "spin": 1, "S²": 0.97, "highest_filled_level_eV": -3.89, "dipole_D": -0.85, "spin_in_other_methods": {"Hartree–Fock": 3}, "next_configuration_eV": 0.56, "starts_tried": 15}]}, "convergence_with_the_basis": [{"distance_Å": 0.35, "r²SCAN_eV": {"double_zeta": 2776.2, "triple_zeta": 2746.2, "quadruple_zeta": 2743.6}, "triple_over_quadruple_in_%": 0.1}, {"distance_Å": 0.7, "r²SCAN_eV": {"double_zeta": 358.0, "triple_zeta": 354.8, "quadruple_zeta": 354.2}, "triple_over_quadruple_in_%": 0.2}, {"distance_Å": 1.2, "r²SCAN_eV": {"double_zeta": 35.98, "triple_zeta": 35.51, "quadruple_zeta": 35.48}, "triple_over_quadruple_in_%": 0.1}, {"distance_Å": 1.6, "r²SCAN_eV": {"double_zeta": 5.278, "triple_zeta": 5.208, "quadruple_zeta": 5.205}, "triple_over_quadruple_in_%": 0.1}], "against_VASP": {"about": "How close VASP's PAW files can come. These are other runs than those above: r²SCAN without spin and with Fermi smearing of 0.3 eV, for the pair and its atoms, so that both codes treat spin and occupations alike. The values are free energies. VASP had its PBE-made files, a cubic box of 11 Å and the stated cutoff. Its error is against PySCF with all electrons, and includes those of its frozen cores, its overlapping spheres, its cutoff and its box, and that of PySCF's basis. The box's reached 3.5% in tests with Cs, at 3 eV. VASP's error is given as a percentage only where the all-electron repulsion is over 3 eV. A null is a run that didn't converge or finish, as VASP's may not where its spheres overlap far.", "values": [{"distance_Å": 0.8, "all_electrons_eV": 221.8, "VASP_eV": {"Mg and Rh at 400 eV": 53.17, "Mg_pv and Rh_pv at 500 eV": 237.2, "Mg_sv_GW and Rh_sv_GW at 900 eV": 265.8}, "error_in_%": {"Mg and Rh at 400 eV": -76.0, "Mg_pv and Rh_pv at 500 eV": 6.9, "Mg_sv_GW and Rh_sv_GW at 900 eV": 19.8}}, {"distance_Å": 0.9, "all_electrons_eV": 141.0, "VASP_eV": {"Mg and Rh at 400 eV": 36.69, "Mg_pv and Rh_pv at 500 eV": 138.5, "Mg_sv_GW and Rh_sv_GW at 900 eV": 156.4}, "error_in_%": {"Mg and Rh at 400 eV": -74.0, "Mg_pv and Rh_pv at 500 eV": -1.8, "Mg_sv_GW and Rh_sv_GW at 900 eV": 10.9}}, {"distance_Å": 1.0, "all_electrons_eV": 89.41, "VASP_eV": {"Mg and Rh at 400 eV": 25.82, "Mg_pv and Rh_pv at 500 eV": 80.84, "Mg_sv_GW and Rh_sv_GW at 900 eV": 94.54}, "error_in_%": {"Mg and Rh at 400 eV": -71.1, "Mg_pv and Rh_pv at 500 eV": -9.6, "Mg_sv_GW and Rh_sv_GW at 900 eV": 5.7}}, {"distance_Å": 1.1, "all_electrons_eV": 56.32, "VASP_eV": {"Mg and Rh at 400 eV": 18.81, "Mg_pv and Rh_pv at 500 eV": 48.49, "Mg_sv_GW and Rh_sv_GW at 900 eV": 58.39}, "error_in_%": {"Mg and Rh at 400 eV": -66.6, "Mg_pv and Rh_pv at 500 eV": -13.9, "Mg_sv_GW and Rh_sv_GW at 900 eV": 3.7}}, {"distance_Å": 1.2, "all_electrons_eV": 35.28, "VASP_eV": {"Mg and Rh at 400 eV": 14.27, "Mg_pv and Rh_pv at 500 eV": 30.49, "Mg_sv_GW and Rh_sv_GW at 900 eV": 36.3}, "error_in_%": {"Mg and Rh at 400 eV": -59.5, "Mg_pv and Rh_pv at 500 eV": -13.6, "Mg_sv_GW and Rh_sv_GW at 900 eV": 2.9}}, {"distance_Å": 1.3, "all_electrons_eV": 22.07, "VASP_eV": {"Mg and Rh at 400 eV": 10.96, "Mg_pv and Rh_pv at 500 eV": 20.07, "Mg_sv_GW and Rh_sv_GW at 900 eV": 22.57}, "error_in_%": {"Mg and Rh at 400 eV": -50.3, "Mg_pv and Rh_pv at 500 eV": -9.1, "Mg_sv_GW and Rh_sv_GW at 900 eV": 2.3}}, {"distance_Å": 1.4, "all_electrons_eV": 13.78, "VASP_eV": {"Mg and Rh at 400 eV": 8.181, "Mg_pv and Rh_pv at 500 eV": 13.41, "Mg_sv_GW and Rh_sv_GW at 900 eV": 14.02}, "error_in_%": {"Mg and Rh at 400 eV": -40.6, "Mg_pv and Rh_pv at 500 eV": -2.6, "Mg_sv_GW and Rh_sv_GW at 900 eV": 1.8}}, {"distance_Å": 1.5, "all_electrons_eV": 8.412, "VASP_eV": {"Mg and Rh at 400 eV": 5.72, "Mg_pv and Rh_pv at 500 eV": 8.699, "Mg_sv_GW and Rh_sv_GW at 900 eV": 8.534}, "error_in_%": {"Mg and Rh at 400 eV": -32.0, "Mg_pv and Rh_pv at 500 eV": 3.4, "Mg_sv_GW and Rh_sv_GW at 900 eV": 1.5}}, {"distance_Å": 1.6, "all_electrons_eV": 4.812, "VASP_eV": {"Mg and Rh at 400 eV": 3.584, "Mg_pv and Rh_pv at 500 eV": 5.185, "Mg_sv_GW and Rh_sv_GW at 900 eV": 4.874}, "error_in_%": {"Mg and Rh at 400 eV": -25.5, "Mg_pv and Rh_pv at 500 eV": 7.8, "Mg_sv_GW and Rh_sv_GW at 900 eV": 1.3}}, {"distance_Å": 1.8, "all_electrons_eV": 0.723, "VASP_eV": {"Mg and Rh at 400 eV": 0.497, "Mg_pv and Rh_pv at 500 eV": 0.863, "Mg_sv_GW and Rh_sv_GW at 900 eV": 0.741}}, {"distance_Å": 2.0, "all_electrons_eV": -1.028, "VASP_eV": {"Mg and Rh at 400 eV": -1.073, "Mg_pv and Rh_pv at 500 eV": -0.987, "Mg_sv_GW and Rh_sv_GW at 900 eV": -1.024}}]}, "run_times": ["a free atom's levels in PySCF, in r²SCAN and then Hartree–Fock, to choose its frozen core, 2 runs (1 atoms): 2 to 23 s each on 16 vCPUs (AMD EPYC).", "all-electron runs of a free atom in PySCF: a search of its configurations in r²SCAN, and then LDA, PBE0, ωB97M-V, Hartree–Fock, MP2 and CCSD(T), 2 runs (1 atoms): 10 to 159 s each on 16 vCPUs (AMD EPYC, Intel Xeon).", "all-electron runs of the pair at each distance in PySCF: a search of its configurations in r²SCAN, and then LDA, PBE0, ωB97M-V, Hartree–Fock, MP2 and CCSD(T) (2 atoms): 1,558 s on 32 vCPUs (AMD EPYC).", "a search of the pair's configurations, in all-electron Hartree–Fock in PySCF (2 atoms): 1,077 s on 16 vCPUs (Intel Xeon).", "all-electron runs of a free atom in PySCF, from each high-spin filling of its s and d orbitals: r²SCAN, LDA, PBE0, ωB97M-V, Hartree–Fock, MP2 and CCSD(T) (1 atoms): 159 s on 16 vCPUs (AMD EPYC).", "all-electron r²SCAN single points without spin in PySCF, of the pair and its atoms (2 atoms): 85 s on 16 vCPUs (AMD EPYC)."]}